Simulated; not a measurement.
{"formula": "Rb5Au3O2", "space_group": "Pbam", "property": "Mössbauer parameters", "of": {"nucleus": "197Au"}, "method": {"name": "r²SCAN+rVV10", "program": "dft", "known_error": "Those of linear gold(I) were 11 to 38% too small, and those of square-planar gold(III) up to 1.9 mm/s off, most of all where the measured one is near zero."}, "notes": ["Spin–orbit coupling is left out, which can move the gradients at and beside Au. In our tests it moved some heavy elements' by next to nothing, and Bi's in Bi₂Se₃ by over half.", "The line was fitted to shifts from −1.47 to +2.45 mm/s, so one outside that range may be further off.", "The remaining notes are on the crystal's structure and ground state.", "In our tests on compounds of Rh, Ir, Pd, Pt or Au with oxygen or a halogen, the gap in r²SCAN+rVV10 was typically 30 to 50% narrower than HSE06's, which may itself be too wide.", "With spin–orbit coupling a gap in r²SCAN+rVV10 is usually too narrow, so it needn't be nearer the real one than the gap without."], "values": {"sites": {"Au1": {"isomer_shift_mm_per_s": null, "quadrupole_splitting_mm_per_s": -6.24, "Vzz_1e21_V_per_m2": -58.8, "asymmetry": 0.06, "Vzz_axis": "towards a neighbouring O"}, "Au2": {"isomer_shift_mm_per_s": null, "quadrupole_splitting_mm_per_s": -0.23, "Vzz_1e21_V_per_m2": -2.15, "asymmetry": 0.21, "Vzz_axis": "at 50° to its shortest bond (to Rb)"}}}, "structure": {"cell": {"a": 7.267, "b": 14.175, "c": 5.615}, "sites": [["Rb", "2a", 0, 0, 0], ["Rb", "4g", 0.1113, 0.2642, 0], ["Rb", "4h", 0.1728, 0.6037, 0.5], ["Au", "2c", 0, 0.5, 0], ["Au", "4h", 0.1538, 0.8575, 0.5], ["O", "4g", 0.1773, 0.609, 0]], "relaxed_in": "r²SCAN+rVV10", "starting_structure": "a measured one from the Crystallography Open Database"}, "ground_state": {"method": "r²SCAN+rVV10", "program": "dft", "energy_above_hull_meV_per_atom": 12, "magnetic_order": "none"}, "notes_on_the_results": {"notes": ["The parameters are for atoms at rest. Velocities are for the γ ray of 77.3 keV. The splitting has the sign of eQVzz, for the ground level's tabulated quadrupole moment Q of +547 mb (Stone, IAEA, INDC(NDS)-0833, 2021). A site's number counts its element's sites in the structure's order.", "At Au1 the isomer shift comes out as +4.60 mm/s.", "At Au2 the isomer shift comes out as +8.23 mm/s.", "By Löwdin's projections in the DFT code, Au1's d orbitals hold 9.52 electrons, and dxy + dx²−y² − (dxz + dyz)/2 − dz² is +0.44, with z along the axis of Vzz; Au2's d orbitals hold 9.96 electrons, and dxy + dx²−y² − (dxz + dyz)/2 − dz² is 0.00, with z along the axis of Vzz. These counts move charge from anions to cations, so they compare only between sites with like neighbours, and to about 0.03 electron. A positive imbalance makes Vzz more positive, but uneven p orbitals, which aren't counted, often outweigh it.", "The isomer shift is against a source in Pt, from the density at the nucleus by a straight line that is fitted to the measured shifts of 12 sites. It misses those by nearly a fifth of their range, so the shift isn't given as a value."]}, "run_times": {"this_property": ["r²SCAN+rVV10 single point with electric field gradients (20 atoms, 64 k-points): 38 s on 4 vCPUs (Intel Xeon).", "r²SCAN+rVV10 single point (20 atoms, 64 k-points): 18 s on 16 vCPUs (AMD EPYC).", "Together these used 7.3 vCPU-minutes."]}}